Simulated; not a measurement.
{"formula": "Ca2FeAgN", "space_group": "P4/mmm", "property": "altermagnetism and spin splitting", "method": {"name": "r²SCAN", "program": "dft", "known_error": "Its classing of a given order agreed with a second analysis for all 137 antiferromagnets in our tests, so it is as sure as the calculated order and structure."}, "notes": ["The remaining notes are on the crystal's structure and ground state.", "r²SCAN can give a metal moments that are too large, or that the real one lacks, and can choose the wrong order.", "r²SCAN puts the magnetic metals Cr, Fe and Co too low in energy beside many of their compounds, so this crystal's energy above the hull may be too high."], "values": {"is_altermagnet": false, "largest_spin_moment_within_a_sphere_μB": 2.26}, "structure": {"cell": {"a": 5.063, "c": 3.662}, "sites": [["Ca", "2e", 0, 0.5, 0.5], ["Fe", "1a", 0, 0, 0], ["Ag", "1c", 0.5, 0.5, 0], ["N", "1b", 0, 0, 0.5]], "relaxed_in": "r²SCAN", "starting_structure": "a calculated one from the Alexandria database"}, "ground_state": {"method": "r²SCAN", "program": "dft", "energy_above_hull_meV_per_atom": 64, "magnetic_order": "antiferromagnetic"}, "notes_on_the_results": {"notes": ["In the calculated order, spins are opposed in all of the Fe–Fe pairs at 3.66 Å and in all at 5.06 Å. The real crystal's pattern can be another.", "It isn't an altermagnet, since a translation takes one spin's atoms to the other's, which makes the two spins' bands the same at every k-point. None of the orders that were searched is one."]}}